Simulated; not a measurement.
{"formula": "Sr10CoFe4Mo5O30", "space_group": "P1", "property": "relaxed structure and formation energy", "method": {"name": "r²SCAN+U (U = 2.3 eV on Co, 2.5 eV on Fe and 2.7 eV on Mo)", "program": "dft", "known_error": "On oxides and halides with a U in our tests, it missed measured formation enthalpies by 0.03 eV per atom and volumes by 1% on average. Its competing phases and elements may have used any of our builds. Put on one zero, their energies agreed within 0.13 meV per atom in nine of ten, but about one magnetic run in fifty ended in another state."}, "notes": ["A learned potential took the relaxation's first steps, and DFT finished it. No distortion of lower symmetry was looked for, except any that an order of spins or orbitals brings, so the crystal may be unstable against one.", "The hull is built from a list of measured and predicted phases of these elements, in the same method. Most of those were relaxed by a learned potential and then loosely by DFT, which in a few left the potential's cell as it was.", "The energies of the metals with a U, and of O₂, F₂ and Cl₂, each have a shift that is fitted to measured formation enthalpies.", "A label such as Sr1 counts that element's sites, in the structure's order.", "The crystal's structure is within 0.1 Å of space group P-1.", "Our list of phases has no other structure of this formula, so none was compared.", "The relaxed crystal is itself among the listed phases, one from the Materials Project.", "In our tests on oxides, the gap in r²SCAN with a U missed measured ones by 0.5 eV on average, and was about as often too wide as too narrow.", "r²SCAN+U can choose the wrong magnetic order, or give one to a crystal that really has none.", "With a U, an order of the d orbitals can distort a crystal far more than it really does."], "caution": "Some of these results are doubtful; see the notes after them.", "values": {"formation_energy_eV_per_atom": -2.538, "energy_above_hull_meV_per_atom": 11, "band_gap_eV": 0.68, "density_g_per_cm3": 5.64, "volume_Å3_per_atom": 12.48, "magnetic_order": "ferrimagnetic", "kind_of_order_is_decided_in_this_method": true, "net_moment_μB_per_formula_unit": 13.0, "dimensions_of_bonding": 3, "is_polar": false, "nearest_neighbours_Å": {"Mo–O": 1.89, "Fe–O": 2.03, "Co–O": 2.07, "Sr–O": 2.52}, "neighbours": {"Sr1, Sr2, Sr3, Sr4, Sr5, Sr6, Sr8, Sr9 and Sr10": "12 O at 2.52 to 3.15 Å [distorted SrO₁₂ cuboctahedron]", "Sr7": "11 O at 2.53 to 3.01 Å [1 more O at 3.13 Å]", "Co": "6 O (3 at 2.07, 1 at 2.08 and 2 at 2.10 Å) [CoO₆ octahedron]", "Fe1, Fe2, Fe3 and Fe4": "6 O at 2.03 to 2.11 Å [FeO₆ octahedron]", "Mo1, Mo2, Mo3, Mo4 and Mo5": "6 O at 1.89 to 1.96 Å [MoO₆ octahedron]", "O1, O3, O5, O8, O9, O17, O18, O20, O21, O24, O26, O27, O29 and O30": "1 Mo at 1.89 to 1.96 Å, 1 Fe at 2.03 to 2.10 Å (Mo–O–Fe 161 to 170°) and 4 Sr at 2.52 to 3.15 Å", "O2": "1 Mo at 1.95 Å, 1 Fe at 2.05 Å (Mo–O–Fe 161°) and 3 Sr (1 at 2.52, 1 at 2.77 and 1 at 2.90 Å)", "O4, O7, O11, O12, O13, O16, O22, O25 and O28": "1 Mo at 1.90 to 1.96 Å, 1 Fe at 2.05 to 2.11 Å (Mo–O–Fe 163 to 168°) and 4 Sr (2 at 2.59 to 2.65 and 2 at 2.96 to 3.04 Å)", "O6, O14, O15, O19 and O23": "1 Mo at 1.90 to 1.93 Å, 1 Co at 2.07 to 2.10 Å (Mo–O–Co 161 to 169°) and 4 Sr at 2.53 to 3.13 Å", "O10": "1 Mo at 1.94 Å, 1 Co at 2.07 Å (Mo–O–Co 164°) and 4 Sr (2 at 2.59 to 2.62 and 2 at 2.98 to 3.01 Å)"}, "shortest_distances_of_other_pairs_Å": {"Sr–Co": 3.39, "Sr–Fe": 3.4, "Sr–Mo": 3.41, "Sr–Sr": 3.89, "Co–Mo": 3.93, "Fe–Mo": 3.93}, "lowest_mixture_of_other_formulas": [{"formula": "Sr2FeMoO6", "space_group": "P2_1/c", "share_of_atoms": 0.4, "formation_energy_eV_per_atom": -2.558, "structure_is_from": "our own calculations"}, {"formula": "SrMoO4", "space_group": "I4_1/a", "share_of_atoms": 0.36, "formation_energy_eV_per_atom": -2.678, "structure_is_from": "the Materials Project"}, {"formula": "Sr3Fe2O6", "space_group": "I4/mmm", "share_of_atoms": 0.22, "formation_energy_eV_per_atom": -2.55, "structure_is_from": "the Materials Project"}, {"formula": "Co", "share_of_atoms": 0.02}], "energy_above_that_mixture_meV_per_atom": 11}, "structure": {"cell": {"a": 7.979, "b": 9.661, "c": 9.689, "alpha": 80.16, "beta": 66.11, "gamma": 65.98}, "sites": [["Sr", "1a", 0, 0, 0], ["Sr", "1a", 0.0934, 0.6023, 0.2015], ["Sr", "1a", 0.1986, 0.1994, 0.397], ["Sr", "1a", 0.2961, 0.7987, 0.6029], ["Sr", "1a", 0.3965, 0.4008, 0.7959], ["Sr", "1a", 0.4912, 0.0024, 0.0014], ["Sr", "1a", 0.5978, 0.6002, 0.1965], ["Sr", "1a", 0.6947, 0.1991, 0.3998], ["Sr", "1a", 0.7964, 0.7992, 0.599], ["Sr", "1a", 0.8918, 0.4023, 0.7999], ["Co", "1a", 0.4455, 0.7008, 0.8991], ["Fe", "1a", 0.0454, 0.3005, 0.0994], ["Fe", "1a", 0.2462, 0.4996, 0.4993], ["Fe", "1a", 0.6448, 0.901, 0.3004], ["Fe", "1a", 0.8461, 0.0996, 0.6992], ["Mo", "1a", 0.1473, 0.8993, 0.2998], ["Mo", "1a", 0.345, 0.1003, 0.6998], ["Mo", "1a", 0.5452, 0.3016, 0.0983], ["Mo", "1a", 0.7463, 0.4999, 0.4988], ["Mo", "1a", 0.9445, 0.701, 0.9002], ["O", "1a", 0.0127, 0.9705, 0.5026], ["O", "1a", 0.0372, 0.4923, 0.9698], ["O", "1a", 0.0547, 0.1082, 0.2257], ["O", "1a", 0.0854, 0.6268, 0.6925], ["O", "1a", 0.1065, 0.079, 0.7114], ["O", "1a", 0.1794, 0.7193, 0.8895], ["O", "1a", 0.2125, 0.1689, 0.9037], ["O", "1a", 0.2373, 0.6965, 0.3676], ["O", "1a", 0.2554, 0.3035, 0.6315], ["O", "1a", 0.2823, 0.8311, 0.0925], ["O", "1a", 0.312, 0.28, 0.1109], ["O", "1a", 0.3789, 0.9242, 0.2868], ["O", "1a", 0.4081, 0.3707, 0.3081], ["O", "1a", 0.4349, 0.8957, 0.7695], ["O", "1a", 0.4545, 0.5056, 0.0306], ["O", "1a", 0.4778, 0.0327, 0.4959], ["O", "1a", 0.5121, 0.4811, 0.5087], ["O", "1a", 0.5849, 0.1187, 0.6896], ["O", "1a", 0.6079, 0.5732, 0.7035], ["O", "1a", 0.6362, 0.0951, 0.1726], ["O", "1a", 0.6543, 0.7097, 0.4276], ["O", "1a", 0.6786, 0.2302, 0.8961], ["O", "1a", 0.7146, 0.6765, 0.9071], ["O", "1a", 0.7777, 0.321, 0.0905], ["O", "1a", 0.8118, 0.7672, 0.1035], ["O", "1a", 0.8368, 0.2972, 0.5697], ["O", "1a", 0.855, 0.9014, 0.8279], ["O", "1a", 0.8794, 0.4348, 0.2943], ["O", "1a", 0.9124, 0.8827, 0.3075], ["O", "1a", 0.9779, 0.5226, 0.4911]], "relaxed_in": "r²SCAN+U (U = 2.3 eV on Co, 2.5 eV on Fe and 2.7 eV on Mo)", "before_relaxation": {"source": "a calculated one from the Materials Project", "space_group": "I4/m", "cell": {"a": 12.565, "c": 8.027}, "sites": [["Sr", "4d", 0, 0.5, 0.25], ["Sr", "16i", 0.0988, 0.1985, 0.2491], ["Co", "2a", 0, 0, 0], ["Fe", "8h", 0.2015, 0.4022, 0], ["Mo", "2b", 0, 0, 0.5], ["Mo", "8h", 0.1, 0.7021, 0], ["O", "4e", 0, 0, 0.2534], ["O", "8h", 0.0275, 0.8474, 0], ["O", "8h", 0.0391, 0.3666, 0], ["O", "8h", 0.1695, 0.5576, 0], ["O", "8h", 0.2306, 0.2387, 0], ["O", "8h", 0.3577, 0.4271, 0], ["O", "16i", 0.1011, 0.7002, 0.252]]}}, "notes_on_the_results": {"notes": ["The crystal's relaxation began in space group I4/m with 50 atoms in the primitive cell, and didn't keep that symmetry.", "Through its 11 to 12 O, each Sr shares faces with 6 Sr, 0 to 1 Co, 2 to 4 Fe and 3 to 4 Mo, edges with 0 to 1 Fe and 0 to 1 Mo, and corners with 11 to 12 Sr. Through its 6 O, Co shares faces with 8 Sr, and corners with 6 Mo. Through its 6 O, Fe1 shares faces with 7 Sr, an edge with 1 Sr, and corners with 6 Mo. Through their 6 O, Fe2 to Fe4 each share faces with 8 Sr, and corners with 6 Mo. Through their 6 O, Mo1 to Mo4 each share faces with 8 Sr, and corners with 1 Co and 5 Fe. Through its 6 O, Mo5 shares faces with 7 Sr, an edge with 1 Sr, and corners with 2 Co and 4 Fe.", "The formation energy is relative to fcc Sr (ferromagnetic in r²SCAN, unlike the real metal; the moments lower that metal by about 8 meV per Sr atom), Co's fitted energy, Fe's fitted energy, Mo's fitted energy and O₂'s fitted energy.", "By learned potentials' estimate, a mixture with Sr₂₀CoFe₉Mo₁₀O₆₀ (from the Materials Project, space group P-1), which is not calculated here, lies about 4 meV per atom below the lowest calculated mixture of competing phases. That is too little for an estimate to count, so the energy above the hull may be too low. The estimate rests on a structure that a learned potential relaxed, and DFT didn't.", "The lowest calculated mixture of competing phases rests on the fitted energy of Co, with which that metal's compounds are usually off by 0.1 eV for each of its atoms, and seldom by over 0.3. Alloys and other metal-rich compounds of Co are left out in r²SCAN+U, and one of them might lower the mixture.", "Occupations of the d shells' natural orbitals, out of 1 for each spin, with U = 2.3 eV on Co and 2.5 eV on Fe and 2.7 eV on Mo: Co, majority 1.00, 0.99 × 4 and minority 0.98 × 2, 0.13, 0.12, 0.05; Fe4, majority 1.00 × 2, 0.99 × 3 and minority 0.82, 0.14, 0.11, 0.06 × 2; Fe1, majority 1.00 × 2, 0.99 × 3 and minority 0.81, 0.15, 0.11, 0.06, 0.05; Fe3, majority 1.00 × 2, 0.99 × 3 and minority 0.83, 0.15, 0.10, 0.06, 0.05. Other sites are left out.", "The electrons with a U may settle in several states, and this is the lowest that a search found in this cell. The orbitals with a U have less symmetry than the starting structure, and the atoms were free to follow.", "Whether the band gap is direct is left open, since the calculated cell is nearly 5 copies of a smaller one, whose bands it folds together."]}, "run_times": {"relaxation_and_ground_state": ["The learned potential PET-OMat, first guess at the structure, which DFT may not use (50 atoms): 14 s on 4 vCPUs (AMD EPYC).", "r²SCAN+U single point (50 atoms, 3×3×3 k-mesh, spin-polarised): 8.9 min on 16 vCPUs (AMD EPYC).", "r²SCAN+U search for the lowest filling of the orbitals, 3 runs (50 atoms, spin-polarised, light settings): from 84 s (8 k-points) to 31 min (2×2×2 k-mesh) on 16 vCPUs (AMD EPYC), summing to 47 min.", "r²SCAN+U single point, 55 runs: from 23 s (50 atoms, 12 k-points, spin-polarised, light settings) to 8.5 min (100 atoms, 40 k-points, spin-polarised) on 16 vCPUs, summing to 2.0 h.", "r²SCAN+U relaxation, 8 runs (spin-polarised): from 3.9 min (50 atoms, 32 k-points, 12 steps) to 12 min (50 atoms, 36 k-points, 9 steps) on 16 vCPUs, summing to 55 min.", "r²SCAN+U single point with band energies, 3 runs (50 atoms, 80 k-points, spin-polarised): from 3.2 min (bands at 30 k-points) to 8.7 min (bands at 156 k-points) on 16 vCPUs, summing to 16 min.", "Together these used 66 vCPU-hours."]}}